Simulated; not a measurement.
{"formula": "Ti8Sb", "space_group": "I4/mmm", "property": "magnetic ground state among collinear orders", "method": {"name": "r²SCAN", "program": "dft", "known_error": "On metals with no moment on V to Ni or in an f shell in our tests, it told rightly whether a magnet has a net moment or is an antiferromagnet in 4 of 7, gave moments to 7 of 18 that have no magnetic order, and made weak magnets' moments several times too large. Its competing phases and elements may have used any of our builds. Put on one zero, their energies agreed within 0.13 meV per atom in nine of ten, but about one magnetic run in fifty ended in another state."}, "notes": ["The values leave out spin–orbit coupling."], "caution": "Some of these results are doubtful; see the notes after them.", "structure": {"cell": {"a": 9.046, "c": 3.874}, "sites": [["Ti", "8h", 0.3277, 0.3277, 0], ["Ti", "8i", 0.3385, 0, 0], ["Sb", "2a", 0, 0, 0]], "relaxed_in": "r²SCAN", "starting_structure": "a calculated one from the Alexandria database"}, "values": {"magnetic_order": "none", "kind_of_order_is_decided_in_this_method": true, "net_moment_μB_per_formula_unit": 0.0}, "ground_state": {"method": "r²SCAN", "program": "dft", "energy_above_hull_meV_per_atom": 45}, "notes_on_the_results": {"notes": ["No state is clearly lower than this one, of those found from eight collinear starts."]}}